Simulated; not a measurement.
{"formula": "Eu(SH)I", "space_group": "P6_3mc", "property": "magnetic ground state among collinear orders", "method": {"name": "r²SCAN+rVV10", "program": "dft", "known_error": "On compounds whose moments are Eu's in our tests, it told rightly whether a magnet has a net moment or is an antiferromagnet in 40 of 65, gave a net moment to 25 of the 51 antiferromagnets, and gave moments to all 6 that have no magnetic order. Its competing phases and elements may have used any of our builds. Put on one zero, their energies agreed within 0.13 meV per atom in nine of ten, but about one magnetic run in fifty ended in another state."}, "notes": ["The moments are spins alone, and a site's is that within a sphere whose radius is about 0.4 of its atom's shortest bond.", "The values with spin–orbit coupling rest on a further run, with no atom moved and the spins started along c. All the others leave it out.", "r²SCAN can make the volume of a compound of divalent Eu 5% too small.", "r²SCAN puts europium's filled 4f states too high, so the real gap may be much wider than r²SCAN's.", "With spin–orbit coupling a gap in r²SCAN+rVV10 is usually too narrow, so it needn't be nearer the real one than the gap without."], "caution": "Some of these results are doubtful; see the notes after them.", "structure": {"cell": {"a": 4.808, "c": 11.178}, "sites": [["Eu", "2b", "1/3", "2/3", 0], ["H", "2a", 0, 0, 0.1936], ["S", "2a", 0, 0, 0.0735], ["I", "2b", "1/3", "2/3", 0.3212]], "relaxed_in": "r²SCAN+rVV10", "starting_structure": "a calculated one, made by putting other elements into a structure from the Materials Project or the Crystallography Open Database and relaxing it with the learned potential PET-OMat"}, "values": {"magnetic_order": "ferromagnetic", "kind_of_order_is_decided_in_this_method": true, "net_moment_μB_per_formula_unit": 7.0, "magnetisation_T": 0.73, "site_moments_μB": {"Eu": 6.86}, "with_spin_orbit": {"sizes_of_spin_moments_μB": {"Eu": 6.83}, "net_spin_moment_μB_per_formula_unit": 6.98}, "without_it_on_the_same_k_points": {"sizes_of_spin_moments_μB": {"Eu": 6.86}, "net_spin_moment_μB_per_formula_unit": 7.0}, "list_of_orders": [{"order": "parallel spins", "energy_meV_per_magnetic_atom": 0}, {"order": "spins opposed in none of the Eu–Eu pairs at 4.81 Å and half at 6.24 Å", "energy_meV_per_magnetic_atom": 1.1}, {"order": "spins opposed in none of the Eu–Eu pairs at 4.81 Å and all at 6.24 Å", "energy_meV_per_magnetic_atom": 2.1}, {"order": "spins opposed in 2/3 of the Eu–Eu pairs at 4.81 Å and 1/3 at 6.24 Å", "energy_meV_per_magnetic_atom": 3.6}]}, "ground_state": {"method": "r²SCAN+rVV10", "program": "dft", "energy_above_hull_meV_per_atom": 31}, "notes_on_the_results": {"notes": ["By their coarse meshes of k-points, the list's energies can be several meV off.", "This is the lowest state found from six collinear starts. The list's distances and energies, per Eu, are from rougher runs with fewer k-points, on the structure relaxed from parallel spins. With the full k-points, and relaxed only where that promised a gain, the best other state lies 1.0 meV per Eu higher. The list leaves out further states, from +4.0 up."]}}